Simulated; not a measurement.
{"title": "On amorphous SiO₂ with 4.1 F per nm², one Si atom takes 1 HCOO in exchange for the surface's halide", "sort": "ligand exchange", "process": "A model of a step in thermal atomic layer etching. Materials and reagents are varied systematically, so this pair needn't be a known or workable etch.", "surface": "amorphous SiO₂ with 4.1 F per nm². The reacting atom is one of the top Si atoms, chosen for its bonds to F. It starts with 3 O and 1 F as neighbours, of which 1 F is terminal.", "notation": "Each energy is that of its equation's right side less the left, so it's negative where energy is released. What isn't in square brackets is a gas.", "series": [{"series": "On fluorides and fluorinated surfaces, a metal atom takes 1 HCOO in exchange for the surface's halide", "what_changes": "the surface", "here": "amorphous SiO₂ with 4.1 F per nm²"}, {"series": "On amorphous SiO₂ with 4.1 F per nm², one Si atom takes 1 of an anionic ligand in exchange for the surface's halide", "what_changes": "the ligand", "here": "HCOO"}], "method": {"slab": "The slab was cut from a glass that the learned potential PET-MAD-S 1.6 quenched from the melt, and that r²SCAN+rVV10 relaxed to zero stress. Its lower part is held, and the cut bonds there are capped with H or OH. That potential chose which silanols to condense, and annealed the top, and r²SCAN+rVV10 then chose among several forms. F took the place of every silanol's OH, and one Si bears two. A search with that potential then led to a lower form of its top, which DFT confirmed and relaxed. For this record DFT relaxed all but the 43 held atoms of the slab's 95 (Si₂₉H₆O₅₄F₆), in a periodic cell of 12.05 by 12.04 Å at 91° (1.45 nm²) that is 30 Å high.", "dft": "Plane-wave PAW DFT in our DFT code, with a cutoff of 570 eV (around which the plane waves fade out), the Γ point alone, Gaussian smearing of 0.02 eV and a dipole correction. Each gas is one molecule in a box, at the same cutoff. Structures were converged on r²SCAN+rVV10's own forces, to 0.03 eV/Å unless a doubt says otherwise, by our optimiser, in which a learned potential only chooses the next point. Each energy is then a single point with a search for lower electronic states, magnetic ones included. The values in HSE06-D3(BJ), rev-vdW-DF2, RPBE and ωB97M-V are such single points on r²SCAN+rVV10's structures, and not those methods' own minima or saddles. RPBE has no dispersion term, so can put a state that dispersion binds, as it does a large adsorbed molecule, far too high.", "search": "Each changed surface was searched with the potential PET-MAD-S 1.6, learned from r²SCAN without spin, with D3(BJ) added, in 144 relaxations from random starts, short hot dynamics, ligands placed anew and hops of anions. Only forms in which every ligand is whole and bonded to the reacting atom, and no other metal atom has moved by over 1.6 Å, were counted. Molecules' shapes and spins were searched with the learned potential OrbMol-v2. DFT relaxed the lowest one or few of each, and its own lowest is given. A lower form may exist."}, "known_errors": ["This sort missed our check against the temperatures at which chlorosilanes and TiCl₄ begin to etch fluoride powders, which tests only an order. Over 17 cases, the energy of an atom's whole removal from one flat face in r²SCAN+rVV10 put 28 of 38 like pairs (74%) in the measured order, where the mark was 75% and chance gives 50%. Those cases rest on seven slabs, and no other ligand or sort of surface was tested.", "A search with twice the effort and another seed led DFT to a form of one of the changed surfaces over 0.1 eV lower in 11 of 46 repeated cases (by up to 1.33 eV). Those repeats were made without any deeper search. On halides, slabs with 1.5 to 2.1 times the atoms changed 12 cases' energies by 0.076 eV on average (2.1% of their mean size), and by at most 0.22. VASP, on the same structures and where it found the same total moments, changed 26 cases' energies by 0.035 eV on average (1.3% of their mean size), and by at most 0.18. A finer k-mesh changed 24 cases' energies by 0.007 eV on average (0.2% of their mean size), and by at most 0.08.", "With two or more ligands on the atom, one search alone can miss a far lower form. ", "Molecules and crystals passed our check of the changes between like cases, against measured or tabulated enthalpies, which include the vibrations that these energies lack. r²SCAN+rVV10's mean errors, with their shares of the enthalpies' mean size, were 0.17 eV (5%) for 19 sublimations of halides, 0.10 eV (9%) for 13 gaseous dimers and adducts, 0.31 eV (33%) for 9 gas reactions that each exchange two to four F for Cl (half of it from InF₃ alone) and 0.33 eV (35%) for 4 reactions that form gaseous acetylacetonates. In the first two groups its values mostly lie above the enthalpies. On r²SCAN+rVV10's structures the four shares were 4, 8, 50 and 52% in HSE06-D3(BJ); 11, 10, 39 and 46% in rev-vdW-DF2; 43, 42, 41 and 53% in RPBE; 4, 5, 35 and 24% in ωB97M-V.", "Energies are electronic ones, extrapolated to no smearing, with no zero-point, thermal or entropy terms and no spin–orbit coupling. They hold for this slab and coverage, and the slab's size wasn't varied for this case.", "These are differences between minima. No barrier was calculated, nor any decomposition of the ligands, and each gas is the one written molecule, though some would condense or form larger ones."], "values": [{"quantity": "energy to take up the last ligand from its acid", "definition": "[the starting surface] + HCOOH → [the surface with 1 HCOO on its Si atom and 1 F fewer] + HF", "eV": {"r²SCAN+rVV10": 0.55, "HSE06-D3(BJ)": 0.51, "rev-vdW-DF2": 0.55, "RPBE": 0.74, "ωB97M-V": 0.5}, "agreement": "The 4 methods with dispersion agree on the sign, and span 0.05 eV, or 9% of r²SCAN+rVV10's value. RPBE, without dispersion, has the same sign as r²SCAN+rVV10."}], "notes": ["In the search for the surface with 1 HCOO on its Si atom and 1 F fewer, the learned potential met a form 0.13 eV below its own lowest, in which a ligand was no longer bonded to the reacting atom, and which DFT didn't calculate. That form was passed over, so the state may be metastable."], "states": {"about": "All of these are r²SCAN+rVV10's, unless a key names another method. An atom's number is its place in the cell, and a bonded neighbour is any atom within about 1.3 times the sum of the covalent radii. A slab's gap and edges are those of the whole thin slab at its k-points, surface states and underside included, so they aren't the material's own. The dipole is the whole cell's, and is positive where its positive end is on top. Numbers differ from state to state. Positions are those of the reacting atom, its ligands and their bonded neighbours, or of the atoms around a vacancy, with the vacuum along +z.", "each": [{"state": "the starting surface", "formula": "Si₂₉H₆O₅₄F₆", "bonded_neighbours_Å": {"Si75": "F90 1.56, O89 1.61, O80 1.61, O73 1.61"}, "bonds_that_tie_it_to_the_surface_Å": {"Si75": [1.61, 1.61, 1.61]}, "bader_charges_e": {"Si75": 3.37}, "gap_eV": {"r²SCAN+rVV10": 6.57, "HSE06-D3(BJ)": 7.71}, "band_edges_from_the_vacuum_eV": {"r²SCAN+rVV10": {"highest_filled": -9.01, "lowest_empty": -2.44}, "HSE06-D3(BJ)": {"highest_filled": -9.99, "lowest_empty": -2.28}}, "dipole_e_Å": -1.03, "positions_Å": "O73 2.73 8.65 15.10; Si75 1.74 7.45 15.52; O80 0.31 8.04 15.96; O89 1.54 6.39 14.32; F90 2.35 6.68 16.74"}, {"state": "the surface with 1 HCOO on its Si atom and 1 F fewer", "formula": "Si₂₉CH₇O₅₆F₅", "other_starts_relaxed_by_dft_lie_higher_by_eV": [0.0, 0.23, 0.25], "bonded_neighbours_Å": {"Si75": "O89 1.61, O73 1.61, O80 1.61, O95 1.66"}, "bonds_that_tie_it_to_the_surface_Å": {"Si75": [1.61, 1.61, 1.61]}, "ligands'_bonds_to_metal_atoms_Å": ["HCOO: O95–Si75 1.66"], "rise_from_its_starting_place_Å": -0.01, "bader_charges_e": {"Si75": 3.36, "O95": -1.41, "O97": -1.2, "sum over the ligands": -0.83}, "gap_eV": {"r²SCAN+rVV10": 5.68, "HSE06-D3(BJ)": 6.8}, "band_edges_from_the_vacuum_eV": {"r²SCAN+rVV10": {"highest_filled": -7.72, "lowest_empty": -2.04}, "HSE06-D3(BJ)": {"highest_filled": -8.67, "lowest_empty": -1.86}}, "dipole_e_Å": -0.71, "positions_Å": "O73 2.76 8.62 15.12; Si75 1.74 7.43 15.51; O80 0.34 8.06 15.99; O89 1.45 6.42 14.30; O95 2.33 6.58 16.80; C96 3.45 5.84 16.64; O97 4.07 5.79 15.61; H98 3.70 5.30 17.56"}, {"state": "HCOOH", "formula": "CH₂O₂", "bonded_neighbours_Å": {"H1": "O2 0.97"}, "bader_charges_e": {"H1": 0.59, "O4": -1.21}}, {"state": "HF", "formula": "HF", "bonded_neighbours_Å": {"H1": "F2 0.92"}, "bader_charges_e": {"H1": 0.72, "F2": -0.72}}]}, "notes_on_the_results": {"doubts": ["This is one patch of 1.5 nm² of one glass, whose sites differ from each other and from other patches'. It has strained small rings, and hollows about 5 Å deep. Its highest filled level lies at its back."]}, "run_times": ["r²SCAN+rVV10 relaxation in our DFT code, with the learned potential PET-MAD choosing the steps, 5 runs (95 to 98 atoms): 63 to 266 s each on 16 vCPUs (AMD EPYC, Intel Xeon).", "r²SCAN+rVV10 single point in our DFT code, with a search for lower electronic states, 5 runs (95 to 98 atoms): 70 to 215 s each on 16 vCPUs (AMD EPYC, Intel Xeon).", "search for low forms with the learned potential PET-MAD and D3(BJ) (95 atoms): 1,402 s on 32 vCPUs (Intel Xeon).", "rev-vdW-DF2 single point in our DFT code, with a search for lower electronic states, 2 runs (95 to 98 atoms): 52 to 161 s each on 16 vCPUs (AMD EPYC, Intel Xeon).", "RPBE single point in our DFT code, with a search for lower electronic states, 2 runs (95 to 98 atoms): 36 to 720 s each on 16 vCPUs (AMD EPYC, Intel Xeon).", "HSE06-D3(BJ) single point in our DFT code, with a search for lower electronic states (95 atoms): 13 s on one H200.", "ωB97M-V single point in our DFT code, with a search for lower electronic states (95 atoms): 22 s on one H200.", "search for low forms with the learned potential PET-MAD and D3(BJ) (98 atoms): 1,967 s on 16 vCPUs (AMD EPYC).", "HSE06-D3(BJ) single point in our DFT code, with a search for lower electronic states (98 atoms): 15 s on one H100.", "ωB97M-V single point in our DFT code, with a search for lower electronic states (98 atoms): 27 s on one H100.", "search for a molecule's low forms with the learned potential OrbMol-v2, 2 runs (2 to 5 atoms): 11 to 16 s each on 8 vCPUs (AMD EPYC).", "r²SCAN+rVV10 relaxation of a molecule in our DFT code, with the learned potential OrbMol-v2 choosing the steps, 2 runs (2 to 5 atoms): 12 to 16 s each on 16 vCPUs (AMD EPYC).", "r²SCAN+rVV10 single point of a molecule in our DFT code, with a search for lower electronic states, 2 runs (2 to 5 atoms): 32 to 40 s each on 8 vCPUs (AMD EPYC).", "rev-vdW-DF2 single point of a molecule in our DFT code, with a search for lower electronic states, 2 runs (2 to 5 atoms): 18 to 21 s each on 8 vCPUs (AMD EPYC).", "RPBE single point of a molecule in our DFT code, with a search for lower electronic states, 2 runs (2 to 5 atoms): 9 to 13 s each on 8 vCPUs (AMD EPYC).", "HSE06-D3(BJ) single point of a molecule in our DFT code, with a search for lower electronic states, 2 runs (2 to 5 atoms): 19 to 28 s each on 8 vCPUs (AMD EPYC).", "ωB97M-V single point of a molecule in our DFT code, with a search for lower electronic states, 2 runs (2 to 5 atoms): 66 to 72 s each on 8 vCPUs (AMD EPYC)."]}